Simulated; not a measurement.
{"material": "amorphous SiO₂/largely crystalline HfO₂ with an oxide layer of 75% Al and 25% Ba", "family": "dipole layers between amorphous silica and largely crystalline hafnia", "design": {"dopant": "Ba", "codopant": "Al", "share": 75}, "added_cations_1e14_per_cm2": {"Al": 5.44, "Ba": 1.81}, "method": "Learned potentials made this structure. NEP89 quenched the two films, and PET-MAD relaxed them, and then, with every mass set to 25 u, melted the middle of the stack at 5000 K, held it at 3200 K for 4.5 ps, cooled it to 1400 K in 9 ps and then to 100 K, and relaxed it. r²SCAN at 500 eV (PAW, Γ point, dipole correction) then relaxed it for up to 12 steps, towards 0.12 eV/Å. Atoms tagged 0 stayed where the potentials put them, and those tagged 2 moved as one body. The undoped stacks' and crystalline oxides' values were calculated beforehand in the DFT code, with the same PAW files. A threshold shift is the vacuum step of a blank, which is the same stack with a layer of HfO₂, less this stack's.", "check_against_measurements": "This method missed its check: for six elements, differences between mean shifts were 0.32 V off, where 0.25 was allowed and predicting no change gives 0.44. That supports a large change's direction, and not its size. The other quantities are unchecked. Measured with Al alone, in other stacks: +40 mV for each 10¹⁴/cm² (Suarez-Segovia et al., IEEE Electron Device Letters), and +0.12 V for 0.56 nm of its oxide (Zheng et al., IEEE Transactions on Electron Devices, 2022). No measured shift was compared for Ba.", "limits": "There is no silicon channel, gate metal or fixed charge, and the layer was put at the interface by hand. The potentials have no explicit long-range electrostatics. PET-MAD's energies favour large dipoles more than r²SCAN's do, so it probably exaggerates differences between layers. The slab's free faces can set its gap. The melt's height is fixed by an assumed volume for each oxide, which the added thickness mostly repeats.", "note": "This is one small glass. Its step scatters from glass to glass by 0.6 to 1.2 V, depending on the layer, so only the mean of many is a prediction. A state's shares are as the DFT code divides it among the atoms, and another division would give other shares.", "zero_of_the_shifts": "The blank only adds HfO₂ to HfO₂, which should shift nothing, yet its vacuum step lies 0.26 ± 0.05 V from that of the stack with no layer, for an unknown cause. So the zero of these shifts is unsure by about that much, and those from the blank were mostly more negative than the measured ones.", "threshold_shift_of_all_cells_V": {"mean": -0.43, "standard_error": 0.08, "cells": 127, "mean_from_the_stack_with_no_layer": -0.165}, "r2SCAN": {"vacuum_step_hafnia_less_silica_eV": -1.128, "slab_gap_eV": 4.156, "highest_filled_state_shares": {"Si": 0.0, "O": 0.95, "Hf": 0.05, "Ba": 0.0, "Al": 0.0}, "lowest_empty_state_shares": {"Si": 0.01, "O": 0.48, "Hf": 0.49, "Ba": 0.0, "Al": 0.01}, "threshold_shift_V": -0.264, "largest_force_left_eV_per_angstrom": 0.115, "dopants": {"Al": {"effective_coordination_number": 3.92, "oxygen_bond_angstrom": 1.782, "share_of_its_oxygens_on_Si": 0.52, "share_of_its_oxygens_on_Hf": 0.52}, "Ba": {"effective_coordination_number": 6.87, "oxygen_bond_angstrom": 2.738, "share_of_its_oxygens_on_Si": 0.53, "share_of_its_oxygens_on_Hf": 0.6}}, "Si_O_Si_bridges": 41, "oxygens_on_one_Si": 14, "O_O_bonds": 0}, "structure_from_the_learned_potentials": {"cell_angstrom": [10.5, 10.5, 29.0], "elements": "Si O O O O O O O O O Si Si O Si O O O O O Si O O Si Si Si O O Si O O O O O Si Si Si Si O O O Si O Si O O Si O Si O O O O O O O Si Si O O Si O Si Si O O Si O O O O O Si Hf Hf O Hf Hf O O O Hf O Hf O O O O O O O O O O O Hf Hf O O O O O O O O O O O Hf O O O Hf O Hf Hf O Hf O O Hf O Hf Hf O O Hf O O Hf O O Hf Hf O Hf O O O Hf O Hf O O Hf O O O Ba Al O O O Al Al O O O Ba O Al O Al Al", "tags": "0100100000001111101000011001101000111101010101101010101100100110000111101112121222122222222111221122211212211212121112121222111221112121111212211111111111111111111", "positions_angstrom": [[1.001, 0.464, 6.407], [0.61, 8.795, 12.756], [0.733, 9.462, 5.78], [10.414, 1.648, 6.066], [8.867, 6.991, 17.139], [9.079, 9.995, 8.744], [3.467, 5.588, 7.619], [7.79, 6.24, 5.419], [2.524, 7.428, 5.794], [0.857, 7.606, 7.732], [3.625, 1.691, 6.871], [9.263, 5.832, 6.002], [8.6, 10.214, 14.6], [3.821, 3.059, 13.916], [5.44, 4.255, 10.856], [7.172, 7.828, 14.97], [7.363, 4.206, 12.659], [1.061, 4.887, 7.969], [0.866, 9.632, 10.351], [0.24, 6.236, 8.362], [2.949, 3.075, 7.357], [9.174, 3.035, 8.099], [0.988, 7.881, 6.13], [7.018, 3.992, 11.139], [2.765, 5.76, 13.532], [4.939, 6.402, 5.471], [7.831, 2.153, 6.041], [10.372, 1.975, 11.696], [1.938, 5.555, 12.214], [4.55, 7.909, 7.551], [4.614, 1.848, 10.292], [6.599, 3.22, 8.099], [0.977, 0.293, 8.013], [2.572, 4.368, 8.232], [9.052, 1.283, 14.426], [0.016, 0.084, 9.302], [1.434, 9.946, 11.847], [7.264, 9.112, 10.593], [10.41, 6.859, 5.409], [5.731, 8.282, 12.411], [3.802, 6.824, 6.586], [7.518, 2.545, 10.454], [9.294, 2.764, 6.475], [7.867, 4.804, 9.95], [5.089, 1.95, 6.203], [5.673, 8.581, 10.858], [3.012, 3.984, 9.771], [7.906, 3.385, 9.076], [1.11, 1.0, 12.209], [3.947, 0.714, 8.104], [3.589, 3.193, 12.32], [9.305, 6.053, 7.626], [10.098, 1.366, 10.193], [6.349, 5.993, 7.581], [4.314, 6.12, 13.454], [4.128, 3.326, 10.775], [7.565, 9.588, 9.075], [6.233, 4.165, 5.644], [0.148, 5.096, 15.816], [6.339, 5.727, 5.974], [6.504, 0.295, 8.849], [4.958, 0.562, 9.363], [0.987, 8.192, 14.239], [2.498, 0.951, 5.959], [7.126, 8.416, 8.056], [6.422, 2.822, 6.512], [9.533, 4.225, 5.749], [0.134, 6.183, 10.003], [5.593, 7.278, 9.887], [9.768, 5.855, 12.963], [4.693, 9.732, 10.28], [5.906, 7.376, 8.286], [5.549, 8.504, 19.362], [10.392, 5.837, 18.02], [1.937, 1.368, 19.126], [8.806, 7.073, 23.162], [7.135, 5.614, 17.258], [1.802, 8.327, 21.578], [10.411, 9.757, 19.9], [1.805, 0.352, 21.772], [3.554, 9.739, 22.061], [5.304, 8.327, 21.58], [8.607, 8.815, 16.139], [0.058, 5.923, 23.586], [3.554, 3.116, 23.533], [8.805, 5.6, 21.776], [0.055, 8.363, 23.534], [5.303, 3.076, 21.576], [7.051, 3.115, 23.532], [7.054, 8.365, 23.537], [3.556, 0.676, 23.586], [4.487, 7.104, 16.071], [1.851, 7.837, 17.697], [1.823, 9.403, 14.954], [3.555, 4.488, 22.061], [0.055, 9.738, 22.064], [5.983, 4.016, 17.584], [9.814, 1.727, 18.445], [0.055, 3.114, 23.531], [7.054, 0.676, 23.591], [1.805, 3.078, 21.576], [3.403, 9.462, 19.89], [7.809, 5.127, 15.227], [3.555, 5.925, 23.589], [3.668, 4.047, 19.817], [8.804, 8.327, 21.58], [5.307, 0.351, 21.772], [0.749, 1.011, 17.101], [2.725, 4.294, 14.575], [5.304, 5.602, 21.773], [10.016, 9.835, 17.302], [7.054, 9.738, 22.066], [0.18, 6.913, 19.606], [1.806, 7.072, 23.16], [5.481, 3.155, 19.358], [1.752, 5.038, 17.8], [8.738, 3.201, 19.472], [8.804, 0.351, 21.777], [10.062, 7.697, 14.873], [5.305, 1.823, 23.16], [4.678, 9.36, 17.784], [8.804, 1.823, 23.161], [5.304, 7.073, 23.162], [7.053, 5.926, 23.586], [6.264, 6.913, 18.526], [1.916, 3.347, 19.161], [8.74, 4.615, 18.004], [0.055, 0.675, 23.587], [1.806, 1.824, 23.16], [10.372, 1.503, 15.355], [7.08, 9.567, 19.936], [1.332, 8.451, 19.521], [7.053, 4.488, 22.061], [0.124, 4.16, 19.777], [0.056, 4.488, 22.061], [7.387, 1.731, 19.213], [7.082, 4.28, 20.009], [4.645, 1.534, 18.624], [8.644, 0.025, 18.886], [1.807, 5.602, 21.77], [3.264, 8.591, 16.543], [3.551, 8.366, 23.532], [8.804, 3.077, 21.578], [5.304, 7.666, 14.348], [9.254, 1.582, 12.824], [3.397, 1.578, 14.419], [7.811, 2.262, 14.873], [8.547, 8.158, 12.55], [9.495, 5.784, 14.697], [4.417, 9.47, 14.822], [0.123, 3.528, 11.555], [2.015, 6.937, 14.427], [3.372, 0.353, 18.686], [1.667, 4.298, 16.157], [1.784, 2.774, 16.987], [7.478, 9.885, 17.368], [2.549, 0.01, 17.128], [5.766, 1.111, 16.287], [5.309, 3.359, 14.468], [7.052, 3.755, 14.292], [2.93, 9.796, 12.401], [0.303, 5.279, 11.581], [3.128, 10.386, 14.028]]}, "structure_after_r2SCAN": {"cell_angstrom": [10.5, 10.5, 29.0], "elements": "Si O O O O O O O O O Si Si O Si O O O O O Si O O Si Si Si O O Si O O O O O Si Si Si Si O O O Si O Si O O Si O Si O O O O O O O Si Si O O Si O Si Si O O Si O O O O O Si Hf Hf O Hf Hf O O O Hf O Hf O O O O O O O O O O O Hf Hf O O O O O O O O O O O Hf O O O Hf O Hf Hf O Hf O O Hf O Hf Hf O O Hf O O Hf O O Hf Hf O Hf O O O Hf O Hf O O Hf O O O Ba Al O O O Al Al O O O Ba O Al O Al Al", "tags": "0100100000001111101000011001101000111101010101101010101100100110000111101112121222122222222111221122211212211212121112121222111221112121111212211111111111111111111", "positions_angstrom": [[1.001, 0.464, 6.407], [0.62, 8.747, 12.636], [0.733, 9.462, 5.78], [10.414, 1.648, 6.066], [8.911, 7.024, 17.004], [9.079, 9.995, 8.744], [3.467, 5.588, 7.619], [7.79, 6.24, 5.419], [2.524, 7.428, 5.794], [0.857, 7.606, 7.732], [3.625, 1.691, 6.871], [9.263, 5.832, 6.002], [8.621, 10.208, 14.447], [3.841, 3.054, 13.844], [5.446, 4.268, 10.825], [7.192, 7.807, 14.876], [7.372, 4.253, 12.624], [1.061, 4.887, 7.969], [0.864, 9.618, 10.288], [0.24, 6.236, 8.362], [2.949, 3.075, 7.357], [9.174, 3.035, 8.099], [0.988, 7.881, 6.13], [7.021, 4.006, 11.115], [2.813, 5.76, 13.43], [4.939, 6.402, 5.471], [7.831, 2.153, 6.041], [10.388, 1.984, 11.637], [1.967, 5.57, 12.126], [4.55, 7.909, 7.551], [4.643, 1.853, 10.275], [6.599, 3.22, 8.099], [0.977, 0.293, 8.013], [2.572, 4.368, 8.232], [9.049, 1.285, 14.305], [0.01, 0.085, 9.28], [1.433, 9.93, 11.774], [7.246, 9.118, 10.583], [10.41, 6.859, 5.409], [5.718, 8.307, 12.38], [3.802, 6.824, 6.586], [7.526, 2.553, 10.452], [9.294, 2.764, 6.475], [7.866, 4.813, 9.921], [5.089, 1.95, 6.203], [5.656, 8.586, 10.83], [3.015, 3.986, 9.758], [7.906, 3.385, 9.076], [1.091, 0.974, 12.164], [3.947, 0.714, 8.104], [3.583, 3.188, 12.26], [9.305, 6.053, 7.626], [10.108, 1.381, 10.141], [6.349, 5.993, 7.581], [4.364, 6.1, 13.345], [4.145, 3.33, 10.735], [7.565, 9.588, 9.075], [6.233, 4.165, 5.644], [0.204, 5.128, 15.694], [6.339, 5.727, 5.974], [6.504, 0.295, 8.849], [4.962, 0.563, 9.351], [1.004, 8.174, 14.12], [2.498, 0.951, 5.959], [7.126, 8.416, 8.056], [6.422, 2.822, 6.512], [9.533, 4.225, 5.749], [0.125, 6.204, 9.992], [5.591, 7.268, 9.882], [9.791, 5.838, 12.89], [4.677, 9.726, 10.245], [5.906, 7.376, 8.286], [5.545, 8.544, 19.169], [10.474, 5.898, 17.881], [1.953, 1.388, 18.941], [8.811, 7.125, 22.934], [7.176, 5.646, 17.15], [1.807, 8.379, 21.35], [10.406, 9.815, 19.692], [1.81, 0.405, 21.544], [3.56, 9.791, 21.833], [5.31, 8.379, 21.352], [8.643, 8.828, 16.005], [0.063, 5.975, 23.357], [3.56, 3.168, 23.304], [8.81, 5.653, 21.548], [0.06, 8.415, 23.306], [5.308, 3.129, 21.348], [7.056, 3.167, 23.304], [7.059, 8.418, 23.309], [3.561, 0.728, 23.358], [4.475, 7.076, 15.974], [1.775, 7.784, 17.482], [1.801, 9.414, 14.82], [3.56, 4.54, 21.833], [0.06, 9.79, 21.836], [6.005, 4.045, 17.365], [9.822, 1.762, 18.27], [0.06, 3.167, 23.302], [7.059, 0.728, 23.363], [1.81, 3.13, 21.348], [3.399, 9.491, 19.677], [7.845, 5.138, 15.139], [3.561, 5.978, 23.36], [3.698, 4.081, 19.611], [8.809, 8.38, 21.352], [5.312, 0.404, 21.544], [0.752, 1.039, 16.951], [2.77, 4.309, 14.475], [5.309, 5.654, 21.545], [10.038, 9.853, 17.142], [7.059, 9.79, 21.838], [0.2, 6.979, 19.474], [1.811, 7.125, 22.932], [5.507, 3.18, 19.13], [1.828, 5.052, 17.662], [8.76, 3.255, 19.257], [8.809, 0.403, 21.549], [10.09, 7.684, 14.758], [5.31, 1.875, 22.932], [4.667, 9.379, 17.586], [8.81, 1.876, 22.933], [5.309, 7.125, 22.934], [7.058, 5.978, 23.358], [6.28, 6.965, 18.365], [1.945, 3.368, 18.996], [8.806, 4.662, 17.818], [0.06, 0.728, 23.358], [1.811, 1.877, 22.931], [10.381, 1.522, 15.2], [7.065, 9.633, 19.724], [1.327, 8.519, 19.296], [7.058, 4.541, 21.833], [0.146, 4.216, 19.572], [0.061, 4.541, 21.832], [7.382, 1.791, 19.002], [7.094, 4.344, 19.768], [4.641, 1.567, 18.396], [8.633, 0.077, 18.711], [1.813, 5.655, 21.541], [3.236, 8.564, 16.387], [3.556, 8.418, 23.303], [8.809, 3.129, 21.349], [5.321, 7.64, 14.277], [9.227, 1.628, 12.718], [3.419, 1.568, 14.333], [7.817, 2.256, 14.789], [8.556, 8.095, 12.459], [9.512, 5.792, 14.616], [4.393, 9.434, 14.705], [0.184, 3.526, 11.495], [2.079, 6.96, 14.319], [3.381, 0.379, 18.484], [1.707, 4.322, 16.033], [1.808, 2.785, 16.816], [7.491, 9.909, 17.191], [2.514, -0.026, 16.979], [5.778, 1.06, 16.103], [5.329, 3.349, 14.38], [7.067, 3.763, 14.246], [2.934, 9.794, 12.303], [0.329, 5.274, 11.532], [3.12, 10.386, 13.927]]}, "run_times": ["melt and quench of 2 cells with the learned potential PET-MAD, 64 runs (163 atoms): 2,420 to 5,878 s each on 4 vCPUs (AMD EPYC, Intel Xeon).", "r²SCAN relaxation, 127 runs (163 atoms): 106 to 1,000 s each on 16 vCPUs (AMD EPYC, Intel Xeon).", "HSE06 single point, 4 runs (163 atoms): 404 to 1,352 s each on 16 vCPUs (AMD EPYC, Intel Xeon)."]}